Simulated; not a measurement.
{"fragment": "SiF(CH3)3", "formula": "SiC3H9F", "face": "Ir(111)", "about": "Part of a network of reactions for the thermal atomic layer deposition of Ir on itself. The slab was cut from the crystal at rev-vdW-DF2's lattice (a = 3.859 Å), and is 11.1 Å thick, with its lowest 67% of atoms held. In rev-vdW-DF2's tests of this slab with Cl, CO and an adatom, a finer k-mesh than the energies' moved an energy of adsorption by up to 0.02 eV (1.0%), a wider cell (where the site was the same) by 0.05 eV (2.3%), and more held layers by 0.06 eV (2.9%), where the percentages are of those energies' mean size.", "method": "Plane-wave PAW DFT. rev-vdW-DF2 made the structures and vibrations, from starts that learned potentials proposed, and r²SCAN+rVV10, optB88-vdW and RPBE are single points on those structures. optB88-vdW is close kin to rev-vdW-DF2, so their agreement shows little, and RPBE has no dispersion, so it binds large fragments too weakly. A star marks what is adsorbed. Each fragment is alone in its cell on a clean face, where a film that grows is crowded and rough. Energies are electronic, with no zero-point energy unless they say so. The slab is Ir96, with its lowest 64 atoms held, in a cell of 1.03 nm² by 30 Å, with a dipole correction. Its k-mesh is 2×2 shifted for structures and 3×3 shifted for energies, which are extrapolated from a Gaussian smearing of 0.2 eV. Each energy had a search for lower electronic states. rev-vdW-DF2's also tested for a magnet, and the other methods have spin only where it found one. Free molecules and solids were relaxed in rev-vdW-DF2 too, in cells and meshes of their own, and each method has one cutoff for them and the slab. Atoms count as bonded within 1.22 times the sum of their covalent radii plus 0.1 Å, and hollows of different stacking aren't told apart. Wavenumbers are with the slab held still, so by the reduced mass the stretch of a bond to one of its atoms is too low, by up to about half where that atom is much the lighter.", "search": "The learned potential PET-MAD relaxed 112 starts, which were made by bringing the free molecule down onto the face, so a form that lies behind a barrier isn't among them. It then tried 96 changes to the lowest. Another learned potential relaxed 144 more starts. DFT relaxed 5 of the proposed structures.", "known_errors": ["Against 9 binding energies of H, O and small molecules on Ru, Rh and Ir, derived from measurements, the mean absolute error was 0.33 eV (29% of the mean size) in rev-vdW-DF2, 0.49 (43%) in r²SCAN+rVV10, 0.33 (29%) in optB88-vdW and 0.29 (25%) in RPBE. In rev-vdW-DF2, all of them were too strong. RPBE's error is mostly that of NH₃ and two alkanes, which it binds too weakly or not at all. In rev-vdW-DF2, 7 differences between them of over 0.2 eV (0.61 on average) were 25% off, and 100% had the right sign. So rev-vdW-DF2 missed our pass mark (0.2 eV and 25%, with differences under 50% off and 85% right in sign). Trends between faces are barely tested. No measured case had a halogen, a precursor or a large ligand, or was on Mo or a compound.", "A random 75 early fragments were searched again, about three times as hard and from another seed. In rev-vdW-DF2 that found a state over 0.1 eV lower (3% of a mean formation energy) in 6 of them, by at most 0.8 eV. The larger ones among them had had about 50 to 65 starts on PET-MAD, where later ones have 112."], "adsorption_energy_eV": {"reaction": "SiF(CH3)3(g) → SiF(CH3)3*", "rev-vdW-DF2": -0.41, "r²SCAN+rVV10": -0.54, "optB88-vdW": -0.52, "RPBE": 0.32, "range": "0.86 eV, 192% of their mean size (0.13 eV without RPBE)", "signs": "differ, but only by RPBE's"}, "formation_energy_eV": {"reaction": "3 CH4(g) + SiH4(g) + HF(g) → SiF(CH3)3* + 4 H2(g)", "rev-vdW-DF2": -1.12, "r²SCAN+rVV10": -1.27, "optB88-vdW": -1.29, "RPBE": 0.06, "range": "1.35 eV, 144% of their mean size (0.17 eV without RPBE)", "signs": "differ, but only by RPBE's"}, "desorption": {"about": "Whole, by detailed balance with an ideal gas, assuming that every collision sticks with no barrier, on 15 sites a nm². It may react sooner. The adsorbate's atoms vibrate harmonically on a rigid slab, with imaginary modes and those under 50 cm⁻¹ raised to that, which understates the entropy of what is loosely bound.", "°C": [200, 300, 400], "rev-vdW-DF2_zero_point_change_on_adsorbing_eV": -0.03, "free_energy_of_adsorption_at_10_Pa_eV": {"rev-vdW-DF2": [0.67, 0.89, 1.11], "r²SCAN+rVV10": [0.55, 0.77, 0.98], "optB88-vdW": [0.56, 0.78, 1.0]}, "log10_rate_constant_per_s": {"rev-vdW-DF2": [11.1, 11.7, 12.1], "r²SCAN+rVV10": [9.8, 10.6, 11.2], "optB88-vdW": [9.9, 10.7, 11.3], "range": [1.3, 1.1, 0.9]}, "unbound_at_this_structure_or_too_weakly_bound_for_a_rate_in": ["RPBE"]}, "in_rev-vdW-DF2": {"bonded": "no bond to the slab", "bonds_to_the_slab_Å": "none, and the nearest contact is 2.56 Å", "own_bonds_Å": {"C1–Si5": 1.87, "Si5–C6": 1.87, "Si5–C10": 1.87, "Si5–F14": 1.62}, "bader_charge_e": -0.01, "bader_charges_e": {"C1": -0.72, "Si5": 2.93, "C6": -0.72, "C10": -0.72, "F14": -0.86}, "work_function_eV": {"clean": 5.75, "with_it": 6.02}, "largest_move_of_a_slab_atom_Å": 0.01, "wavenumbers_cm-1": "26 29 37 42 43 50 126 147 147 185 186 212 269 269 597 657 663 664 732 732 750 834 834 881 1224 1224 1229 1357 1367 1367 1386 1386 1403 2831 2833 2836 2974 2975 2976 3022 3022 3022", "structure_Å": "C1 0.00 0.00 3.66; H2 -0.01 -0.03 2.55; H3 0.90 -0.54 3.99; H4 -0.89 -0.55 4.01; Si5 0.00 1.78 4.24; C6 1.53 2.67 3.66; H7 1.56 3.72 4.01; H8 1.55 2.69 2.55; H9 2.45 2.17 3.99; C10 -1.55 2.66 3.67; H11 -1.58 3.71 4.02; H12 -2.46 2.16 4.01; H13 -1.57 2.68 2.56; F14 0.00 1.77 5.86"}, "run_times": ["a search for a fragment's poses with the learned potential PET-MAD (110 atoms): 1,034 s on 16 vCPUs (Intel Xeon).", "relaxations with a learned potential, and not DFT (110 atoms): 19 s on one shared H100.", "rev-vdW-DF2 relaxation of a slab, 6 runs (96 to 110 atoms): 58 to 771 s each on 16 vCPUs (AMD EPYC, Intel Xeon).", "rev-vdW-DF2 single point on a slab, with a search for lower electronic states, 3 runs (96 to 110 atoms): 37 to 634 s each on 16 vCPUs (AMD EPYC).", "r²SCAN+rVV10 single point on a slab, with a search for lower electronic states, 2 runs (96 to 110 atoms): 276 to 327 s each on 16 vCPUs (AMD EPYC).", "optB88-vdW single point on a slab, with a search for lower electronic states, 2 runs (96 to 110 atoms): 70 to 156 s each on 16 vCPUs (AMD EPYC).", "RPBE single point on a slab, with a search for lower electronic states, 2 runs (96 to 110 atoms): 52 to 65 s each on 16 vCPUs (AMD EPYC).", "rev-vdW-DF2 force constants of an adsorbate by finite differences in the DFT code, 3 runs (110 atoms): 580 to 2,625 s each on 16 vCPUs (AMD EPYC, Intel Xeon)."]}